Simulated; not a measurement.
{"formula": "CrSb2", "space_group": "Pnnm", "property": "sound speeds, the Debye temperature, and rough estimates of the thermal conductivity", "method": {"name": "Christoffel's equation for sound, starting from the crystal as relaxed in r²SCAN", "program": "VASP 6.6.1", "run_in": "r²SCAN", "by_quantity": ["Debye temperature, longitudinal speed of sound, transverse speed of sound: r²SCAN, from the elastic constants"], "in_general": "The elastic constants, from strained cells in the ground state's own method, give the speeds and the Debye temperature. Cahill's model gives the conductivity of a glass, and Slack's formula a rough one for the crystal, with no scattering calculated and the anharmonicity guessed from Poisson's ratio. In our test on 51 measured crystals, with r²SCAN's elastic constants, Slack's was typically off by a factor of 2.6, either way. The ground state's own program gives the stresses. Our own scripts fit the elastic constants to them, and apply the published formulas."}, "values": {"longitudinal_sound_speed_of_a_polycrystal_in_km/s": 4.29, "shear_sound_speed_of_a_polycrystal_in_km/s": 2.56, "Debye_mean_of_the_sound_speeds_in_km/s": 2.82, "highest_sound_speed_in_any_direction_in_km/s": 4.64, "lowest_sound_speed_in_any_direction_in_km/s": 2.07, "acoustic_impedance_of_a_polycrystal_in_MRayl": 29.9, "Debye_temperature_from_the_elastic_constants_in_K": 293, "least_lattice_thermal_conductivity_at_300_K_by_Cahill's_model_in_W/(m_K)": 0.6, "lattice_thermal_conductivity_at_300_K_by_Slack's_formula_in_W/(m_K)": null}, "structure": {"cell": {"a": 6.081, "b": 6.955, "c": 3.329}, "sites": [["Cr", "2a", 0, 0, 0], ["Sb", "4g", 0.1769, 0.3648, 0]], "relaxed_in": "r²SCAN", "starting_structure": "a measured one from the Crystallography Open Database"}, "notes_on_the_results": {"notes": ["Sound, from the elastic constants by VASP's r²SCAN: in a polycrystal 4.29 km/s lengthwise and 2.56 in shear, from a bulk modulus of 67.0 GPa, a shear modulus of 45.8 GPa and a density of 6.97 g/cm³. Its acoustic impedance is 29.9 MRayl.", "The three waves' speeds in km/s are 4.28, 3.00 and 2.74 along a; 4.55, 3.00 and 2.07 along b; 4.06, 2.74 and 2.07 along c. Over all directions they range from 2.07 to 4.64.", "Debye temperature: 293 K, from a mean speed of 2.82 km/s, which is over the single crystal's directions and weights the slowest waves most.", "Cahill's model gives 0.60 W/(m K) at 300 K for the conductivity that its lattice would have as a glass, which is roughly the least that it could have.", "In r²SCAN it is a metal, whose electrons carry and scatter heat, so Slack's estimate is left out."]}, "run_times": {"this_calculation": ["The learned potential PET-OMat, finite-difference Hessian to precondition DFT's relaxation, 9 runs (12 atoms): 8 to 12 s each on 4 vCPUs (AMD EPYC), summing to 99 s.", "VASP, r²SCAN relaxation in a fixed cell for the elastic constants, 9 runs (12 atoms, 504 k-points, spin-polarised): from 82 min (3 steps) to 7.2 h (7 steps) on 32 vCPUs, summing to 32 h.", "Together these used 1038 vCPU-hours."]}}